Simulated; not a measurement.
{"formula": "La2Hf2O7", "space_group": "Cmc2_1", "property": "band gap under pressure", "method": {"name": "r²SCAN, from cells of slightly less and more volume with the shape and atoms relaxed, at 0 K", "program": "dft", "known_error": "In our tests of r²SCAN on nine mostly stiff crystals without moments, the gap's dE/d ln V was on average 1.0 eV from the measured one and its dE/dP 7 meV per GPa, though a soft crystal's error per GPa can be many times that."}, "notes": ["The slopes leave out spin–orbit coupling, which can change them.", "The remaining notes are on the crystal's structure and ground state.", "The gap in r²SCAN is typically 20 to 30% too narrow, by our tests."], "caution": "Some of these results are doubtful; see the notes after them.", "values": {"gap_slope_with_pressure_meV_per_GPa": null, "gap_slope_with_log_volume_eV": null, "least_direct_gap_slope_with_log_volume_eV": null, "hydrostatic_bulk_modulus_GPa": 106}, "structure": {"cell": {"a": 4.076, "b": 27.328, "c": 5.754}, "sites": [["La", "4a", 0, 0.0572, 0], ["La", "4a", 0, 0.215, 0.4316], ["Hf", "4a", 0, 0.3418, 0.4513], ["Hf", "4a", 0, 0.446, 0.9676], ["O", "4a", 0, 0.0426, 0.4453], ["O", "4a", 0, 0.1495, 0.9508], ["O", "4a", 0, 0.2842, 0.6791], ["O", "4a", 0, 0.2911, 0.1886], ["O", "4a", 0, 0.39, 0.7403], ["O", "4a", 0, 0.4104, 0.2729], ["O", "4a", 0, 0.4866, 0.6432]], "relaxed_in": "r²SCAN", "starting_structure": "a guess, made by putting other elements into another crystal's structure, and relaxing or resizing it with learned potentials"}, "ground_state": {"method": "r²SCAN", "program": "dft", "energy_above_hull_meV_per_atom": 64, "band_gap_eV": 4.52, "band_gap_with_spin_orbit_eV": 4.49, "magnetic_order": "none"}, "notes_on_the_results": {"notes": ["With 2% less and more volume (steps of 0.02 in ln V), and the shape and atoms relaxed, the pressure changes by +2.11 and −2.12 GPa, which is a bulk modulus of 106 GPa. Each 1% of volume changes a by 0.09%, b by 0.58% and c by 0.33%.", "The r²SCAN gap changes by −38 meV when squeezed and by −2 meV when stretched. Those make no single slope. The squeezed side alone gives a dE/d ln V of 1.90 eV and the stretched side −0.11, and neither counts as a result.", "The least direct gap changes by −38 meV when squeezed and by −1 meV when stretched. Those make no single slope. The squeezed side alone gives a dE/d ln V of 1.89 eV and the stretched side −0.04, and neither counts as a result.", "The remaining notes are on the crystal's structure and ground state.", "The crystal lies 64 meV per atom above another structure of this formula, one from the Materials Project in space group Fd-3m."]}, "run_times": {"this_property": ["r²SCAN relaxation in a fixed cell, 8 runs (22 atoms, 189 k-points): from 25 s (1 step) to 4.1 min (8 steps) on 16 vCPUs, summing to 13 min.", "r²SCAN single point with band energies, 3 runs (22 atoms, 40 k-points): from 14 s (bands at 34 k-points) to 18 s (bands at 35 k-points) on 16 vCPUs (AMD EPYC), summing to 47 s.", "Together these used 3.6 vCPU-hours."]}}